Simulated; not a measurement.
{"formula": "Y3Ge2S", "space_group": "Immm", "property": "relaxed structure and formation energy", "method": {"name": "r²SCAN", "program": "dft", "known_error": "On alloys and other crystals with few anions or none in our tests, it missed measured formation enthalpies by 0.05 eV per atom and volumes by 1.5% on average. Its competing phases and elements may have used any of our builds. Put on one zero, their energies agreed within 0.13 meV per atom in nine of ten, but about one magnetic run in fifty ended in another state."}, "notes": ["A learned potential took the relaxation's first steps, and DFT finished it. No distortion of lower symmetry was looked for, except any that an order of spins or orbitals brings, so the crystal may be unstable against one.", "The hull is built from a list of measured and predicted phases of these elements, in the same method. Most of those were relaxed by a learned potential and then loosely by DFT, which in a few left the potential's cell as it was.", "In our tests the cohesive energies of 22 transition metals missed by 0.4 eV per atom on average, and a compound carries its elements' errors in proportion.", "The states at the Fermi level are averaged over about 0.1 eV.", "A label such as Y1 counts that element's sites, in the structure's order.", "The formation energy is relative to hcp Y (ferromagnetic in r²SCAN, unlike the real metal; the moments lower that metal by about 40 meV per Y atom), diamond Ge and orthorhombic S₈.", "Our list of phases has no other structure of this formula, so none was compared."], "values": {"formation_energy_eV_per_atom": -1.415, "energy_above_hull_meV_per_atom": 63, "cohesive_energy_eV_per_atom": 5.26, "band_gap_eV": 0.0, "states_at_fermi_level_per_eV_per_atom": 0.41, "unenhanced_sommerfeld_coefficient_mJ_per_K2_per_mol_of_atoms": 0.97, "density_g_per_cm3": 5.11, "volume_Å3_per_atom": 24.03, "magnetic_order": "none", "dimensions_of_bonding": 3, "is_polar": false, "nearest_neighbours_Å": {"Y–S": 2.85, "Y–Ge": 2.88}, "neighbours": {"Y1": "4 Ge at 2.88 Å and 2 S at 2.89 Å", "Y2": "2 S at 2.85 Å and 4 Ge (2 at 2.89 and 2 at 2.93 Å)", "Ge": "6 Y (2 at 2.88, 2 at 2.89 and 2 at 2.93 Å) [octahedron, angles 86 to 93°]", "S": "6 Y (4 at 2.85 and 2 at 2.89 Å) [SY₆ octahedron]"}, "shortest_distances_of_other_pairs_Å": {"Y–Y": 4.0, "Ge–Ge": 4.0}, "lowest_mixture_of_other_formulas": [{"formula": "Y2GeS", "space_group": "I4_1/amd", "share_of_atoms": 0.667, "formation_energy_eV_per_atom": -1.729, "structure_is_from": "Alexandria"}, {"formula": "YGe", "space_group": "Cmcm", "share_of_atoms": 0.333, "formation_energy_eV_per_atom": -0.977, "structure_is_from": "the Materials Project"}], "energy_above_that_mixture_meV_per_atom": 63}, "structure": {"cell": {"a": 3.997, "b": 5.779, "c": 12.481}, "sites": [["Y", "2a", 0, 0, 0], ["Y", "4i", 0, 0, 0.3375], ["Ge", "4j", 0.5, 0, 0.1656], ["S", "2d", 0.5, 0, 0.5]], "relaxed_in": "r²SCAN", "before_relaxation": {"source": "a calculated one from the Alexandria database", "space_group": "Immm", "cell": {"a": 4.011, "b": 5.789, "c": 12.444}, "sites": [["Y", "2a", 0, 0, 0], ["Y", "4i", 0, 0, 0.3388], ["Ge", "4j", 0.5, 0, 0.1658], ["S", "2d", 0.5, 0, 0.5]]}}, "notes_on_the_results": {"notes": ["No lower state came from starting with parallel or opposed spins."]}, "run_times": {"relaxation_and_ground_state": ["The learned potential PET-MAD, first guess at the structure, which DFT may not use (6 atoms): 12 s on 4 vCPUs (Intel Xeon).", "r²SCAN single point, 10 runs: from 7 s (6 atoms, 240 k-points, light settings) to 30 s (12 atoms, 120 k-points, spin-polarised, light settings) on 4 vCPUs, summing to 2.5 min.", "r²SCAN single point, 2 runs (12 atoms, 120 k-points, spin-polarised, light settings): 9 to 10 s each on 16 vCPUs (AMD EPYC).", "r²SCAN relaxation (6 atoms, 243 k-points, 5 steps): 14 s on 4 vCPUs (AMD EPYC).", "r²SCAN relaxation (6 atoms, 576 k-points, 4 steps): 12 s on 16 vCPUs (AMD EPYC).", "r²SCAN single point with band energies (6 atoms, 320 k-points, bands at 249 k-points): 8 s on 16 vCPUs (AMD EPYC).", "Together these used 22 vCPU-minutes."]}}